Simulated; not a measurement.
{"formula": "CdSnVF6", "space_group": "P-31c", "property": "effective masses", "method": {"name": "r²SCAN+U without spin–orbit coupling or phonons, as the bare bands' conductivity masses, averaged over each edge's carriers at 300 K", "program": "The DFT code and BoltzTraP2 26.3.1"}, "notes": ["A carrier's mass is the harmonic mean over directions.", "The distance to the next band is the least at one k-point, among the states within 0.1 eV of the edge.", "A density-of-states mass is that of one band with both spins which would hold as many carriers.", "Spin–orbit coupling on its heavy atoms can change the masses markedly.", "The moments are held in their order, which a real crystal may have lost at 300 K. Another order, even of nearly the same energy, can halve or double a heavy mass.", "Values are capped at 50 mₑ. A heavier mass is only rough, and the interpolation's noise can make it far too light.", "These masses can depend strongly on the U, and with the same U two codes differed by a quarter in one of our tests. Real carriers in such a crystal may hop as small polarons, which are left out.", "Coordinates of k are in the reciprocal axes of the conventional cell.", "The remaining notes are on the crystal's structure and ground state.", "In our tests on five chlorides and bromides, the gap in r²SCAN with a U was up to 1.5 eV too narrow. We have tested no fluoride, whose gap may be several eV too narrow.", "r²SCAN+U can choose the wrong magnetic order, or give one to a crystal that really has none."], "caution": "Some of these results are doubtful; see the notes after them.", "values": {"electron_mass_mₑ": 0.72, "electron_masses_by_direction_mₑ": {"in the ab plane": 0.75, "along c": 0.67}, "electron_density_of_states_mass_mₑ": 0.48, "effective_density_of_conduction_states_at_300_K_per_cm3": 8.3e+18, "conduction_bottom_at": "Γ", "distance_to_the_next_conduction_band_of_its_spin_eV": 0.96, "distance_to_the_conduction_bottom_of_the_other_spin_eV": 0.06, "hole_mass_mₑ": "over 50", "hole_masses_by_direction_mₑ": {"in the ab plane": "over 50", "along c": "over 50"}, "hole_density_of_states_mass_mₑ": 23, "effective_density_of_valence_states_at_300_K_per_cm3": 2.7e+21, "valence_top_at": "near k = (0.65, −0.32, 0.3)", "distance_to_the_next_valence_band_of_its_spin_eV": 0.0, "distance_to_the_valence_top_of_the_other_spin_eV": 2.31}, "structure": {"cell": {"a": 5.711, "c": 9.774}, "sites": [["Cd", "2c", "1/3", "2/3", 0.25], ["Sn", "2b", 0, 0, 0], ["V", "2d", "2/3", "1/3", 0.25], ["F", "12i", 0.0193, 0.3606, 0.6361]], "relaxed_in": "r²SCAN+U (U = 1 eV on V)", "starting_structure": "a calculated one from the Alexandria database"}, "ground_state": {"method": "r²SCAN+U", "program": "dft", "energy_above_hull_meV_per_atom": 100, "magnetic_order": "ferromagnetic", "kind_of_order_is_decided_in_this_method": false}, "notes_on_the_results": {"notes": ["Holes, whose edge lies at a point near k = (0.65, −0.32, 0.3): 53 mₑ in the ab plane and 92 along c, with a harmonic mean of 61. Their density-of-states mass, that of one band with both spins which would hold as many carriers as all their valleys do, is 22.9 mₑ. At the edge's own wavevector, the next band of its spin lies 0.03 eV lower. Among the states within 0.1 eV of the edge, that vertical distance falls to zero. The other spin's edge lies about 2.31 eV lower.", "The gap of these bands, 1.24 eV, is well under HSE06's, 2.16, but HSE06 can overstate the gaps of such compounds, so either may be the nearer.", "A check of the slopes at some points suggests that the interpolation makes the holes about 8% too heavy.", "The remaining notes are on the crystal's structure and ground state.", "The magnetic order is undecided, since the lowest states are too close to rank with confidence."], "on_the_method": {"known_error": "We have no test on magnets or on bands as narrow as its holes', whose masses depend strongly on the functional and the U, and whose real carriers often hop as small polarons."}}, "run_times": {"this_property": ["r²SCAN+U single point with band energies, 6 runs (18 atoms, 196 k-points, spin-polarised): from 15 s (bands at 1 k-point) to 66 s (bands at 111 k-points) on 16 vCPUs (Intel Xeon), summing to 4.1 min.", "BoltzTraP2, band interpolation and Boltzmann transport (18 atoms, 8 bands, 140 irreducible k-points): 5 s on 4 vCPUs (AMD EPYC).", "Together these used 66 vCPU-minutes."]}}